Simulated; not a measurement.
{"what": "The least recoil energy that knocks Al(NH₂) off a surface, as in sputtering and in the ion step of plasma atomic layer etching", "surface": "AlN(10-10), with one NH₂ on each top Al and one H on each top N", "kick": "It's given to the group Al(NH₂), led by its Al, along the outward normal. All its atoms get the same velocity, whereas a real collision usually hits one. Of a recoil of the Al alone, only 63% would be the motion of the group as a whole, so its threshold could be quite different.", "series": "Other records change the material, its ending, the modifier, its coverage, the kicked atoms or the angle.", "method": "Born–Oppenheimer molecular dynamics in plane-wave PAW DFT, with r²SCAN in VASP, a cutoff of 400 eV and no dipole correction. It has Γ alone, Gaussian smearing of 0.08 eV, whose free energy it follows, and the PAW files Al, H and N.", "search": "The kicked atoms are given one common velocity, and the rest start still, at 0 K. Velocity Verlet moves them on VASP's forces, with no thermostat and a time step that keeps each move under about 0.1 Å. As bonds stretch, the electrons are solved again from spin-polarised starts, and a lower state is taken. A trial near the threshold then goes back to about where that state became the lower. The energy that it still gains is added to the outward motion of the kicked atoms and their ligands. A trial ends once the leading atom has turned back, or has come clear, with whatever it carries, by 2.5 Å more than the covalent radii's sum and at least 4 Å, or by 0.8 Å less once it's over the whole slab and pulled by under 0.2 eV/Å. One that does neither in 1.6 ps or 700 steps, or that nears the slab's next image, counts as not leaving. One that is clear counts as leaving if it has energy to spare. That is its kinetic energy along the normal, less the binding that remains and the numerical drift of the total energy, of which a hot molecule, or one with atoms that weren't kicked, is charged only its rise's share. The binding comes from the slab and the fragment calculated apart, each neutral and as it stands. Kicks are tried until one that takes it off and one that doesn't lie within 6%. That assumes that a stronger kick never does less, which can fail where the atom runs into others or can take them with it. Where that seemed likely, a weaker kick was tried too.", "limits": "This is one site and one direction, and counts only the first flight. What leaves is taken to be neutral, and the electrons stay in their lowest state that was found. Their total spin is free to change, which a real flight may be too quick for, and would then cost more. There are no vibrations, which would spread the threshold, and no spin–orbit coupling, which would lower it for a heavy open-shell atom. It isn't the ion energy at which sputtering begins, since an ion passes on only part of its energy, and that has to be turned outwards.", "check_against_measurements": "Three thresholds in r²SCAN were checked against electron-beam damage. A threshold's largest part is the energy to free an atom, which was checked by 24 elements' cohesive energies, without zero-point or spin–orbit terms. In r²SCAN those are a mean of 0.36 eV (6%) off, and the differences between elements 0.51 eV (25%), of which 94% have the right sign. The three thresholds meet the marks that were set beforehand, and those differences miss theirs, of 20%. Neither check has a surface of this sort, so it's unchecked.", "slab": "Al₄₈H₃₆N₆₀, over 93 Å². The slab was cut from the bulk crystal, with 4 bilayers and the same ending on its back. That and the lowest 2 bilayers are held. The best arrangements from annealing with the learned potential PET-MAD-S were at most 0.01 eV lower in DFT. Its lattice is r²SCAN+rVV10's, from our DFT code. Its free atoms were relaxed in r²SCAN in VASP, to a largest force of 0.03 eV/Å.", "threshold_in_r²SCAN": {"eV": 16.8, "between_eV": [16.35, 17.25], "found": "as the middle of those two kicks, to within 2.7%", "the_Al_leaves_just_above_it_as": "Al(NH₂)", "ratio_to_the_frozen_removal_energy": 1.74}, "the_kicked_atoms": {"about": "In r²SCAN, before the kick. Bonds are judged by distance, up to 1.25 times the covalent radii's sum, but none is counted between a compound's cations, and only one for an H on a non-metal. Bader's charges scatter by about 0.1 e between like atoms.", "kicked_mass_Da": 43.0, "depth_of_the_Al_under_the_highest_atom_Å": 2.49, "bonds_to_the_rest_Å": {"Al–N": [1.89, 1.9, 1.9]}, "bonds_within_the_group_Å": {"Al–N": [1.83], "N–H": [1.01, 1.02]}, "Bader_charges_e": {"the_kicked_Al": 2.4, "the_whole_group": 1.61, "mean_of_the_atoms_that_hold_it": {"N": -2.29}}, "the_slab's_gap_on_these_k_points_eV": 4.26}, "frozen_removal_energy": {"about": "The energy to take the kicked atoms far away with every atom frozen, theirs and the slab's, as single points on the r²SCAN structure. The slab and the free atoms are each neutral, and each the lowest that a few starting spins led to. The other methods start from r²SCAN's electronic states, and only rVV10 has long-range dispersion. Nothing relaxes, so it's more than a desorption energy.", "eV": {"r²SCAN": 9.64, "r²SCAN+rVV10": 9.95, "PBEsol": 9.54, "RPBE": 8.1, "HSE06": 9.59}, "the_methods": "agree that it costs energy", "spread_eV": 1.84, "spread_%_of_r²SCAN's": 19.1, "moments_in_r²SCAN_μB": {"free Al(NH₂)": 0, "the slab that is left": 2.0}}, "trials_in_r²SCAN": [{"kick_eV": 13.8, "outcome": "the Al turned back", "after_fs": 94, "steps_calculated": 68, "highest_rise_of_the_group's_centre_Å": 2.83, "drift_of_the_total_energy_%_of_the_kick": 1.9}, {"kick_eV": 16.35, "outcome": "Al(NH₂)₂ comes clear, but would fall back", "after_fs": 253, "steps_calculated": 202, "highest_rise_of_the_group's_centre_Å": 5.41, "binding_that_remains_eV": 0.07, "spare_eV": -0.02, "gained_by_changes_of_spin_state_eV": 0.03, "drift_of_the_total_energy_%_of_the_kick": 4.1}, {"kick_eV": 17.25, "outcome": "Al(NH₂) leaves", "after_fs": 105, "steps_calculated": 82, "highest_rise_of_the_group's_centre_Å": 4.86, "kinetic_energy_along_the_normal_eV": 2.15, "binding_that_remains_eV": 0.0, "spare_eV": 1.97, "gained_by_changes_of_spin_state_eV": 0.02, "drift_of_the_total_energy_%_of_the_kick": 1.6}], "the_slowest_flight_that_left": {"about": "In r²SCAN, after the kick of 17.25 eV. The rise, the kinetic energy and the pull are along the normal, for the centre of mass of the kicked atoms with any ligands that hung on them, less any that have broken away. Their moment is that within the PAW spheres, which hold only part of it.", "columns": ["fs", "rise_Å", "kinetic_energy_eV", "the_cell's_potential_energy_eV", "pull_back_eV_per_Å", "moment_μB"], "rows": [[6.17, 0.53, 15.61, 1.59, 5.42, 0.0], [12.6, 1.04, 12.47, 4.33, 6.46, 0.0], [19.36, 1.52, 9.53, 6.95, 5.8, 0.0], [28.2, 2.05, 6.8, 9.02, 4.38, 0.0], [37.2, 2.51, 5.11, 10.02, 3.11, 0.0], [49.2, 3.04, 3.6, 11.61, 2.67, 0.14], [62.3, 3.52, 2.54, 11.51, 1.74, 0.26], [78.66, 4.03, 2.06, 12.84, 0.13, 0.04], [94.94, 4.53, 2.12, 11.83, -0.13, 0.0]], "hardest_pull_eV_per_Å": 6.46, "at_a_rise_of_Å": 1.04, "as_Al(NH₂)_comes_clear": {"angle_from_the_normal_deg": 25, "kinetic_energy_of_its_sideways_motion_eV": 0.46, "kinetic_energy_of_its_rotation_and_vibration_eV": 0.2, "kinetic_energy_of_the_slab_eV": 3.06, "largest_move_of_an_atom_of_the_slab_Å": 2.58}}, "tests_of_the_method": {"The frozen removal energy in r²SCAN on a shifted 2×2 mesh": {"eV": 9.68, "difference_eV": 0.04, "difference_%": 0.4}}, "structure": {"about": "In Å, with atoms counted from 0.", "cell": [[10.556, 0.0, 0.0], [-4.685, 8.773, 0.0], [0.0, 0.0, 28.0]], "symbols": ["Al", "Al", "Al", "Al", "Al", "Al", "N", "N", "N", "N", "N", "N", "Al", "Al", "Al", "Al", "Al", "Al", "N", "N", "N", "N", "N", "N", "Al", "Al", "Al", "Al", "Al", "Al", "N", "N", "N", "N", "N", "N", "Al", "Al", "Al", "Al", "Al", "Al", "N", "N", "N", "N", "N", "N", "Al", "Al", "Al", "Al", "Al", "Al", "N", "N", "N", "N", "N", "N", "Al", "Al", "Al", "Al", "Al", "Al", "N", "N", "N", "N", "N", "N", "Al", "Al", "Al", "Al", "Al", "Al", "N", "N", "N", "N", "N", "N", "Al", "Al", "Al", "Al", "Al", "Al", "N", "N", "N", "N", "N", "N", "N", "H", "H", "N", "H", "H", "N", "H", "H", "N", "H", "H", "N", "H", "H", "N", "H", "H", "H", "H", "H", "H", "H", "H", "N", "H", "H", "N", "H", "H", "N", "H", "H", "N", "H", "H", "N", "H", "H", "N", "H", "H", "H", "H", "H", "H", "H", "H"], "positions": [[4.128, 2.183, 4.49], [1.786, 6.569, 4.49], [6.866, 3.645, 4.49], [4.524, 8.031, 4.49], [-0.952, 5.107, 4.49], [1.391, 0.721, 4.49], [3.218, 3.846, 4.607], [0.875, 8.232, 4.607], [5.956, 5.308, 4.607], [8.298, 0.921, 4.608], [-1.863, 6.77, 4.607], [0.48, 2.384, 4.607], [4.29, 5.138, 5.457], [6.633, 0.752, 5.457], [7.028, 6.6, 5.457], [9.371, 2.214, 5.457], [-0.79, 8.062, 5.457], [1.553, 3.676, 5.457], [3.418, 6.799, 5.423], [5.761, 2.412, 5.423], [-4.4, 8.261, 5.423], [-2.057, 3.875, 5.423], [3.023, 0.95, 5.423], [0.681, 5.337, 5.423], [5.479, 2.925, 7.213], [3.136, 7.311, 7.213], [-2.339, 4.387, 7.213], [0.003, 0.001, 7.213], [0.398, 5.849, 7.213], [2.741, 1.463, 7.213], [4.581, 4.598, 7.232], [6.924, 0.212, 7.232], [-3.237, 6.06, 7.232], [-0.894, 1.674, 7.232], [-0.499, 7.522, 7.232], [1.844, 3.136, 7.232], [5.673, 5.849, 8.131], [8.016, 1.463, 8.131], [-2.145, 7.311, 8.131], [0.198, 2.925, 8.131], [5.278, 0.001, 8.131], [2.936, 4.387, 8.131], [4.781, 7.524, 8.116], [7.124, 3.138, 8.116], [1.648, 0.214, 8.116], [-0.694, 4.6, 8.116], [4.386, 1.676, 8.116], [2.043, 6.062, 8.116], [6.845, 3.656, 9.906], [4.502, 8.042, 9.906], [-0.974, 5.118, 9.906], [1.369, 0.731, 9.906], [1.764, 6.58, 9.906], [4.107, 2.193, 9.906], [5.952, 5.331, 9.92], [8.295, 0.944, 9.92], [-1.866, 6.793, 9.92], [0.477, 2.406, 9.92], [0.872, 8.255, 9.92], [3.215, 3.868, 9.92], [-3.511, 6.58, 10.823], [-1.168, 2.194, 10.822], [-0.773, 8.042, 10.823], [1.569, 3.656, 10.823], [6.65, 0.732, 10.823], [4.307, 5.118, 10.823], [-4.408, 8.253, 10.805], [-2.066, 3.867, 10.805], [3.015, 0.942, 10.805], [0.672, 5.329, 10.805], [5.753, 2.405, 10.805], [3.41, 6.791, 10.805], [8.199, 4.407, 12.579], [10.542, 0.021, 12.579], [0.381, 5.869, 12.58], [2.723, 1.482, 12.579], [3.119, 7.331, 12.58], [5.461, 2.944, 12.579], [-3.229, 6.067, 12.613], [-0.887, 1.681, 12.613], [-0.492, 7.529, 12.613], [1.851, 3.143, 12.613], [6.931, 0.219, 12.612], [4.589, 4.605, 12.613], [-2.125, 7.301, 13.544], [0.217, 2.914, 13.544], [0.613, 8.763, 13.544], [2.956, 4.375, 13.544], [8.036, 1.452, 13.543], [5.693, 5.839, 13.543], [1.652, 0.189, 13.427], [-0.691, 4.576, 13.427], [4.389, 1.651, 13.427], [2.047, 6.038, 13.428], [7.127, 3.114, 13.428], [4.784, 7.501, 13.428], [-1.74, 6.811, 15.264], [-0.776, 6.956, 15.562], [-2.341, 7.077, 16.038], [0.601, 2.422, 15.264], [0.001, 2.696, 16.036], [1.565, 2.56, 15.563], [0.998, 8.274, 15.265], [1.962, 8.412, 15.564], [0.398, 8.549, 16.036], [3.341, 3.881, 15.264], [2.743, 4.157, 16.037], [4.306, 4.025, 15.56], [8.419, 0.963, 15.264], [9.385, 1.101, 15.559], [7.824, 1.242, 16.037], [6.076, 5.351, 15.265], [7.042, 5.485, 15.559], [5.482, 5.633, 16.038], [1.444, 0.546, 14.373], [-0.899, 4.937, 14.372], [4.181, 2.009, 14.373], [1.839, 6.394, 14.374], [6.92, 3.47, 14.374], [4.576, 7.859, 14.373], [4.515, 1.695, 2.77], [5.476, 1.83, 2.475], [3.92, 1.971, 2.0], [2.173, 6.081, 2.771], [3.135, 6.218, 2.476], [1.577, 6.352, 2.0], [7.253, 3.156, 2.77], [8.215, 3.294, 2.476], [6.657, 3.428, 2.0], [4.91, 7.544, 2.77], [5.872, 7.679, 2.476], [4.315, 7.818, 2.0], [-0.566, 4.62, 2.77], [0.396, 4.754, 2.476], [-1.161, 4.895, 2.0], [1.778, 0.233, 2.77], [2.739, 0.37, 2.476], [1.182, 0.505, 2.0], [3.012, 4.201, 3.665], [0.67, 8.586, 3.665], [5.75, 5.662, 3.665], [8.093, 1.277, 3.665], [-2.068, 7.125, 3.665], [0.274, 2.738, 3.665]], "held_atoms": [0, 1, 2, 3, 4, 5, 6, 7, 8, 9, 10, 11, 12, 13, 14, 15, 16, 17, 18, 19, 20, 21, 22, 23, 24, 25, 26, 27, 28, 29, 30, 31, 32, 33, 34, 35, 36, 37, 38, 39, 40, 41, 42, 43, 44, 45, 46, 47, 120, 121, 122, 123, 124, 125, 126, 127, 128, 129, 130, 131, 132, 133, 134, 135, 136, 137, 138, 139, 140, 141, 142, 143], "kicked_atoms": [84, 96, 97, 98], "direction_of_the_kick": [0, 0, 1], "moves_of_over_0.2_Å_by_the_end_of_the_trial_at_17.25_eV": {"Al 75": [0.16, 0.05, 0.13], "N 78": [-0.23, -0.29, -0.07], "N 80": [0.34, 0.04, -0.07], "N 83": [0.11, -0.03, 0.2], "Al 84": [-0.77, 0.65, 4.86], "Al 85": [0.09, -0.08, 0.21], "Al 86": [-0.01, -0.01, 0.24], "Al 89": [0.08, 0.07, 0.29], "N 90": [-0.01, 0.03, 0.22], "N 92": [0.15, 0.05, 0.23], "N 95": [-0.05, -0.07, 0.22], "N 96": [-0.84, 0.87, 4.84], "H 97": [-2.03, 1.4, 5.27], "H 98": [0.26, -0.18, 4.49], "N 99": [-0.23, 0.54, 0.29], "H 100": [-0.1, 0.95, 0.1], "H 101": [-0.89, -0.38, 0.57], "N 102": [-0.67, 0.06, 0.29], "H 103": [-2.52, -0.55, 0.17], "H 104": [-0.09, 0.59, 0.14], "N 105": [0.06, 0.18, 0.17], "H 106": [-0.11, -0.21, 0.06], "H 107": [-0.07, 0.34, 0.36], "H 109": [-0.33, 0.26, 0.36], "H 110": [-0.04, -0.97, -0.1], "N 111": [0.31, 0.79, 0.25], "H 112": [-0.04, 0.21, 0.62], "H 113": [0.27, 1.08, 0.04], "H 114": [0.63, -1.23, -0.47], "H 116": [0.05, 0.05, 0.2], "H 118": [0.12, -0.13, 0.11]}}, "run_times": ["r²SCAN relaxation in VASP (144 atoms): 232 s on 32 vCPUs (AMD EPYC).", "single point in VASP (r²SCAN), 6 runs (137 to 144 atoms): 65 to 690 s each on 32 vCPUs (AMD EPYC, Intel Xeon).", "single points of a free atom or molecule in VASP, in several spin states (r²SCAN), 3 runs (4 to 7 atoms): 34 to 114 s each on 16 vCPUs (AMD EPYC, Intel Xeon).", "a leg of a r²SCAN trajectory in VASP, 7 runs (144 atoms): 1,992 to 4,634 s each on 32 vCPUs (AMD EPYC).", "single points in VASP (r²SCAN, r²SCAN+rVV10, PBEsol, RPBE), 2 runs (140 to 144 atoms): 131 to 211 s each on 32 vCPUs (AMD EPYC).", "single points of a free atom or molecule in VASP, in several spin states (r²SCAN, r²SCAN+rVV10, PBEsol, RPBE) (4 atoms): 69 s on 16 vCPUs (Intel Xeon).", "r²SCAN single point in VASP, with Bader's charges by critic2 (144 atoms): 99 s on 32 vCPUs (Intel Xeon).", "single points in VASP (r²SCAN, HSE06), 2 runs (140 to 144 atoms): 359 to 712 s each on 32 vCPUs (AMD EPYC).", "single points of a free atom or molecule in VASP, in several spin states (r²SCAN, HSE06) (4 atoms): 48 s on 16 vCPUs (AMD EPYC)."]}